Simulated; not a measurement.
{"material": "ScIr₂ on Ge(111)", "family": "metallic compounds on silicon and germanium", "design": {"semiconductor": "Ge", "face": "(111)", "contact": "ScIr2"}, "name": "ScIr₂ on Ge(111)", "semiconductor": "Ge", "semiconductor_face": "(111)", "contact": "ScIr2", "contact_structure": "relaxed from COD 2310175", "contact_space_group": "Fd-3m", "spin": "none, so any magnetic order is left out", "terminating_element": null, "segregated_element": null, "method": "Periodic cells of alternating semiconductor and contact, each with two interfaces and its own orientation of the contact, which takes the strain. The learned potential PET-MAD chose each cell's endings and arrangement. Our DFT code then relaxed all but the semiconductor's middle in r²SCAN (PAW, 480 eV). A barrier joins r²SCAN's Fermi level to the bulk's HSE06 band edges through the electrostatic potential in that middle, with spin–orbit coupling in the valence edge. It and the interface energy are means of the cell's two interfaces. The interface energy is against the bulk semiconductor and the strained contact, whose strain energy is the learned potential's, at the chemical potentials given, and against the pure element for any added atoms. A relaxation has settled once its forces are under 0.12 eV/Å and the next step promises under 0.03 eV, or once they are under 0.35 eV/Å and two steps have gained under 0.03 eV.", "check_against_measurements": {"summary": "This method failed its comparison with measurements on such contacts. Against published barriers of 12 compound contacts on Si and Ge, half of them sputtered nitrides and most with one reading, it was 0.30 eV off (root mean square). The difference between two contacts was 0.36 eV off, which is worse than the 0.26 eV of predicting none, and had the right sign in only 7 of 18 pairs that differ by 0.2 eV or more. Three of the nitrides, including the worst miss, had an amorphous layer at the interface, which the calculation lacks, but it fails without them too. SiGe and interface energies are unchecked. So these values are this method's, and aren't known to be a real contact's.", "properties": {}}, "known_limit": "In the comparison with measurements, six of the seven contacts on Ge whose electron barriers were calculated under 0.35 eV measure 0.49 to 0.60 eV. So a low calculated electron barrier on Ge, or a high one for holes, is probably not a real contact's.", "notes": ["every interface is clean and at 0 K; the search lets the outer 3 to 4 Å of each crystal mix, which for a reactive metal can take up most or all of the contact, as that may be only 11 Å thick", "the search is short and can miss the lowest arrangement, and the barriers have no image lowering or band bending", "the k-mesh is shifted to leave out the zone's centre, so states at a band's very edge aren't sampled; a negative barrier means that the Fermi level lies in the band, and its size is rough", "VASP supplied the band edges' small steps from the k-mesh to the true extrema, and the spin–orbit shift"], "caution": "Some of these results are doubtful; see the notes after them.", "electron_barrier_eV": 0.51, "hole_barrier_eV": 0.14, "hse06_band_gap_eV": 0.65, "interface_energy_J_per_m2": 0.24, "values_are": "means over the cells", "cells_without_a_result": 0, "barrier_standard_error_eV": 0.1, "barrier_standard_error_is": "from the 0.14 eV by which such a contact's cells usually scatter", "chemical_potentials_against_the_elements_eV": {"Ge": 0.0, "Sc": -1.24, "Ir": -0.62}, "cells": [{"contact_face": "(111)", "contact_strains_percent": [2.0, 2.0], "area_angstrom2": 97.6, "formula": "Ge100Ir52Sc34", "electron_barrier_eV": 0.53, "hole_barrier_eV": 0.12, "interface_energy_J_per_m2": 0.21, "rough_electron_barriers_at_the_semiconductors_upper_and_lower_faces_from_the_field_in_its_middle_eV": [0.42, 0.64], "depth_of_the_deepest_atom_whose_bonding_differs_from_the_bulks_angstrom": 4.1, "k_mesh": [4, 4, 1], "largest_force_eV_per_angstrom": 0.105, "relaxation_settled": true, "thickest_mixed_layer_angstrom": 2.4, "contact_atoms": 86, "contact_atoms_over_3.6_angstrom_from_the_semiconductors": 57, "structure_from_the_learned_potential": {"lattice_angstrom": [[-2.007, 10.427, 0.0], [-8.027, -6.951, 0.0], [0.943, 0.783, 38.302]], "species": ["Ir", "Ir", "Ir", "Ir", "Ir", "Ir", "Ir", "Ir", "Ir", "Ir", "Ir", "Ir", "Sc", "Sc", "Sc", "Sc", "Ge", "Ir", "Sc", "Ir", "Ir", "Sc", "Sc", "Sc", "Ge", "Ge", "Ir", "Ge", "Ge", "Ge", "Ge", "Ge", "Sc", "Ge", "Ge", "Ge", "Ge", "Ge", "Ge", "Ge", "Ge", "Ge", "Ge", "Ge", "Ge", "Ge", "Ge", "Ge", "Ge", "Ge", "Ge", "Ge", "Ge", "Ge", "Ge", "Ge", "Ge", "Ge", "Ge", "Ge", "Ge", "Ge", "Ge", "Ge", "Ge", "Ge", "Ge", "Ge", "Ge", "Ge", "Ge", "Ge", "Ge", "Ge", "Ge", "Ge", "Ge", "Ge", "Ge", "Ge", "Ge", "Ge", "Ge", "Ge", "Ge", "Ge", "Ge", "Ge", "Ge", "Ge", "Ge", "Ge", "Ge", "Ge", "Ge", "Ge", "Ge", "Ge", "Ge", "Ge", "Ge", "Ge", "Ge", "Ge", "Ge", "Ge", "Ge", "Ge", "Ge", "Ge", "Ge", "Ge", "Ge", "Ge", "Ge", "Ge", "Ge", "Sc", "Ge", "Ge", "Ge", "Ge", "Ge", "Ge", "Ge", "Ge", "Sc", "Sc", "Ir", "Sc", "Sc", "Ir", "Ir", "Ir", "Sc", "Sc", "Sc", "Sc", "Ir", "Ir", "Ir", "Ir", "Ir", "Ir", "Ir", "Ir", "Ir", "Ir", "Ir", "Ir", "Sc", "Sc", "Sc", "Sc", "Ir", "Ir", "Ir", "Ir", "Sc", "Sc", "Sc", "Sc", "Ir", "Ir", "Ir", "Ir", "Ir", "Ir", "Ir", "Ir", "Ir", "Ir", "Ir", "Ir", "Sc", "Sc", "Sc", "Sc", "Ir", "Ir", "Ir", "Ir", "Sc", "Sc", "Sc", "Sc"], "cartesian_positions_angstrom": [[-6.071, 1.233, -15.066], [-3.299, -2.438, -14.902], [-7.332, -5.889, -15.047], [-8.612, 2.039, -15.089], [-3.157, 9.59, -14.993], [-5.229, -4.23, -15.02], [-2.114, 4.789, -14.806], [-3.6, 0.188, -15.136], [-3.958, 2.836, -14.907], [-8.036, -0.646, -14.827], [-7.732, -3.255, -14.878], [-4.712, 5.419, -14.889], [-6.633, 3.853, -13.695], [-1.606, 1.935, -13.657], [-5.756, -1.556, -13.587], [-2.553, 7.202, -13.584], [-4.462, 1.236, -13.038], [-9.679, 2.938, -12.821], [-7.498, 1.071, -12.767], [-5.961, 6.599, -12.699], [-8.583, -2.17, -12.567], [-3.615, 4.337, -12.538], [-2.705, -1.09, -12.539], [-6.748, -4.473, -12.524], [-4.028, 6.851, -11.164], [-7.877, 3.574, -11.167], [-5.162, -0.084, -11.12], [-1.452, 3.121, -11.016], [-5.547, 2.582, -11.04], [-0.86, 0.661, -11.043], [-5.017, -2.541, -10.934], [-7.503, -0.871, -10.874], [-1.87, 8.414, -10.59], [-4.089, -0.017, -8.852], [-5.939, -3.421, -8.72], [-4.077, 6.928, -8.679], [-8.019, -0.01, -8.568], [-5.955, 3.386, -8.676], [-1.945, 3.423, -8.618], [-0.048, 0.119, -8.648], [-7.966, 4.66, -7.869], [-3.974, 4.607, -7.825], [-7.984, -2.341, -7.787], [-5.987, 1.116, -7.749], [-2.073, 8.124, -7.785], [-2.114, 1.128, -7.78], [-4.004, -2.249, -7.764], [-8.027, -2.317, -5.325], [-2.007, 8.11, -5.325], [-6.02, 1.158, -5.325], [-8.027, 4.634, -5.325], [-2.007, 1.158, -5.325], [-4.013, 4.634, -5.325], [-4.013, -2.317, -5.325], [-6.02, -1.158, -4.506], [-8.027, 2.317, -4.506], [-4.013, 2.317, -4.506], [-6.02, 5.793, -4.506], [-8.027, -4.634, -4.506], [-2.007, 5.793, -4.506], [-2.007, -1.158, -4.506], [-6.02, -1.158, -2.048], [-8.027, 2.317, -2.048], [-4.013, 2.317, -2.048], [-6.02, 5.793, -2.048], [-8.027, -4.634, -2.048], [-2.007, 5.793, -2.048], [-2.007, -1.158, -2.048], [-4.013, 0.0, -1.229], [-6.02, 3.476, -1.229], [-2.007, 3.476, -1.229], [-4.013, 6.951, -1.229], [-6.02, -3.476, -1.229], [-8.027, 0.0, -1.229], [-2.007, 10.427, -1.229], [-4.013, 0.0, 1.229], [-6.02, 3.476, 1.229], [-2.007, 3.476, 1.229], [-4.013, 6.951, 1.229], [-6.02, -3.476, 1.229], [-8.027, 0.0, 1.229], [0.0, 0.0, 1.229], [-2.007, 1.158, 2.048], [-4.013, 4.634, 2.048], [-8.027, -2.317, 2.048], [-2.007, 8.11, 2.048], [-4.013, -2.317, 2.048], [-6.02, 1.158, 2.048], [-8.027, 4.634, 2.048], [-2.007, 1.158, 4.506], [-4.013, 4.634, 4.506], [-8.027, -2.317, 4.506], [-2.007, 8.11, 4.506], [-4.013, -2.317, 4.506], [-6.02, 1.158, 4.506], [-8.027, 4.634, 4.506], [-8.027, -4.634, 5.325], [-2.007, 5.793, 5.325], [-6.02, -1.158, 5.325], [-8.027, 2.317, 5.325], [-2.007, -1.158, 5.325], [-4.013, 2.317, 5.325], [-6.02, 5.793, 5.325], [-3.988, 2.306, 7.779], [-1.973, 5.807, 7.759], [-8.044, 2.348, 7.758], [-1.999, -1.195, 7.798], [-5.935, -1.02, 7.798], [-8.119, -4.605, 7.805], [-6.038, 5.813, 7.868], [-8.001, 0.058, 8.582], [-0.032, -0.007, 8.653], [-6.14, -3.326, 8.574], [-3.956, 6.91, 8.665], [-6.022, 3.385, 8.68], [-2.089, 3.549, 8.696], [-3.859, 0.05, 8.791], [-7.997, 4.872, 10.398], [-7.53, 0.332, 10.949], [-6.115, 2.414, 11.068], [-2.827, 3.907, 11.044], [-3.435, 6.358, 11.017], [-2.889, 0.566, 11.098], [-0.351, -0.067, 11.123], [-6.717, -2.965, 11.047], [-4.246, -3.638, 11.161], [-0.736, 2.557, 12.503], [-4.84, -0.962, 12.535], [-3.976, 2.248, 12.538], [-1.75, 7.979, 12.653], [-5.618, 4.543, 12.761], [-7.619, -1.369, 12.64], [-8.468, 3.797, 12.733], [-4.684, 7.309, 12.904], [-6.742, 1.485, 13.628], [-1.869, -0.275, 13.586], [-5.798, -3.797, 13.652], [-2.632, 4.982, 13.614], [-8.315, -2.908, 14.831], [-4.381, 0.658, 14.814], [-7.188, 4.299, 15.058], [-2.281, 2.219, 14.792], [-3.182, 7.832, 15.048], [-8.982, 2.375, 15.006], [-5.019, 5.938, 15.143], [-8.796, -0.336, 14.857], [-3.735, -1.958, 15.011], [-6.293, -1.254, 14.965], [-4.675, 3.259, 15.019], [-7.765, -5.556, 14.848], [-5.655, -3.656, 16.652], [-1.701, -0.19, 16.6], [-6.682, 1.579, 16.685], [-2.7, 5.014, 16.666], [-1.478, 7.803, 17.025], [-5.631, 4.396, 17.143], [-0.823, 2.625, 16.949], [-4.797, -0.67, 17.001], [-8.72, 3.906, 17.576], [-4.664, 7.375, 17.638], [-7.688, -1.376, 17.535], [-3.676, 2.119, 17.551], [-2.077, 6.465, 19.153], [-6.042, 2.96, 19.251], [-1.07, 1.246, 19.196], [-5.03, -2.261, 19.123], [-8.23, 1.462, 19.186], [-4.22, 4.93, 19.286], [-7.228, -3.809, 18.979], [-3.215, -0.318, 19.066], [-2.774, 9.027, 19.005], [-6.835, 5.513, 19.213], [-1.796, 3.804, 19.126], [-5.786, 0.316, 19.152], [-8.749, 3.869, 20.68], [-4.726, 7.33, 20.75], [-7.72, -1.332, 20.726], [-3.672, 2.162, 20.675], [-2.543, 5.075, 21.328], [-6.728, 1.368, 21.282], [-1.699, -0.414, 21.2], [-5.9, -3.529, 21.227], [-1.682, 7.926, 21.648], [-5.725, 4.457, 21.647], [-0.706, 2.71, 21.612], [-4.686, -0.76, 21.636]]}, "structure_relaxed_in_r2scan": {"lattice_angstrom": [[-2.007, 10.427, 0.0], [-8.027, -6.951, 0.0], [0.982, 0.76, 38.289]], "species": ["Ir", "Ir", "Ir", "Ir", "Ir", "Ir", "Ir", "Ir", "Ir", "Ir", "Ir", "Ir", "Sc", "Sc", "Sc", "Sc", "Ge", "Ir", "Sc", "Ir", "Ir", "Sc", "Sc", "Sc", "Ge", "Ge", "Ir", "Ge", "Ge", "Ge", "Ge", "Ge", "Sc", "Ge", "Ge", "Ge", "Ge", "Ge", "Ge", "Ge", "Ge", "Ge", "Ge", "Ge", "Ge", "Ge", "Ge", "Ge", "Ge", "Ge", "Ge", "Ge", "Ge", "Ge", "Ge", "Ge", "Ge", "Ge", "Ge", "Ge", "Ge", "Ge", "Ge", "Ge", "Ge", "Ge", "Ge", "Ge", "Ge", "Ge", "Ge", "Ge", "Ge", "Ge", "Ge", "Ge", "Ge", "Ge", "Ge", "Ge", "Ge", "Ge", "Ge", "Ge", "Ge", "Ge", "Ge", "Ge", "Ge", "Ge", "Ge", "Ge", "Ge", "Ge", "Ge", "Ge", "Ge", "Ge", "Ge", "Ge", "Ge", "Ge", "Ge", "Ge", "Ge", "Ge", "Ge", "Ge", "Ge", "Ge", "Ge", "Ge", "Ge", "Ge", "Ge", "Ge", "Ge", "Sc", "Ge", "Ge", "Ge", "Ge", "Ge", "Ge", "Ge", "Ge", "Sc", "Sc", "Ir", "Sc", "Sc", "Ir", "Ir", "Ir", "Sc", "Sc", "Sc", "Sc", "Ir", "Ir", "Ir", "Ir", "Ir", "Ir", "Ir", "Ir", "Ir", "Ir", "Ir", "Ir", "Sc", "Sc", "Sc", "Sc", "Ir", "Ir", "Ir", "Ir", "Sc", "Sc", "Sc", "Sc", "Ir", "Ir", "Ir", "Ir", "Ir", "Ir", "Ir", "Ir", "Ir", "Ir", "Ir", "Ir", "Sc", "Sc", "Sc", "Sc", "Ir", "Ir", "Ir", "Ir", "Sc", "Sc", "Sc", "Sc"], "cartesian_positions_angstrom": [[-6.143, 1.314, -15.002], [-3.383, -2.385, -14.916], [-7.35, -5.896, -15.019], [-8.744, 1.993, -15.113], [-3.248, 9.646, -14.998], [-5.306, -4.19, -15.03], [-2.16, 4.809, -14.793], [-3.671, 0.244, -15.108], [-4.059, 2.914, -14.839], [-8.073, -0.645, -14.87], [-7.812, -3.266, -14.948], [-4.764, 5.486, -14.838], [-6.687, 3.891, -13.614], [-1.715, 1.922, -13.618], [-5.831, -1.53, -13.572], [-2.633, 7.202, -13.551], [-4.511, 1.255, -12.984], [-9.75, 2.944, -12.863], [-7.575, 1.091, -12.772], [-6.04, 6.688, -12.71], [-8.599, -2.209, -12.594], [-3.675, 4.335, -12.487], [-2.788, -1.083, -12.466], [-6.84, -4.48, -12.517], [-4.108, 6.811, -11.158], [-8.057, 3.544, -11.112], [-5.314, -0.076, -11.119], [-1.516, 3.113, -11.039], [-5.692, 2.556, -11.019], [-0.985, 0.61, -11.044], [-5.198, -2.539, -10.942], [-7.673, -0.822, -10.876], [-1.933, 8.378, -10.569], [-4.105, -0.032, -8.884], [-5.952, -3.42, -8.68], [-4.087, 6.929, -8.666], [-8.037, -0.027, -8.543], [-5.972, 3.386, -8.638], [-1.962, 3.407, -8.619], [-0.023, 0.119, -8.662], [-7.971, 4.657, -7.853], [-3.975, 4.606, -7.825], [-8.005, -2.366, -7.775], [-5.987, 1.098, -7.753], [-2.073, 8.116, -7.778], [-2.115, 1.102, -7.786], [-3.999, -2.244, -7.766], [-8.027, -2.317, -5.325], [-2.007, 8.11, -5.325], [-6.02, 1.158, -5.325], [-8.027, 4.634, -5.325], [-2.007, 1.158, -5.325], [-4.013, 4.634, -5.325], [-4.013, -2.317, -5.325], [-6.02, -1.158, -4.506], [-8.027, 2.317, -4.506], [-4.013, 2.317, -4.506], [-6.02, 5.793, -4.506], [-8.027, -4.634, -4.506], [-2.007, 5.793, -4.506], [-2.007, -1.158, -4.506], [-6.02, -1.158, -2.048], [-8.027, 2.317, -2.048], [-4.013, 2.317, -2.048], [-6.02, 5.793, -2.048], [-8.027, -4.634, -2.048], [-2.007, 5.793, -2.048], [-2.007, -1.158, -2.048], [-4.013, 0.0, -1.229], [-6.02, 3.476, -1.229], [-2.007, 3.476, -1.229], [-4.013, 6.951, -1.229], [-6.02, -3.476, -1.229], [-8.027, 0.0, -1.229], [-2.007, 10.427, -1.229], [-4.013, 0.0, 1.229], [-6.02, 3.476, 1.229], [-2.007, 3.476, 1.229], [-4.013, 6.951, 1.229], [-6.02, -3.476, 1.229], [-8.027, 0.0, 1.229], [0.0, 0.0, 1.229], [-2.007, 1.158, 2.048], [-4.013, 4.634, 2.048], [-8.027, -2.317, 2.048], [-2.007, 8.11, 2.048], [-4.013, -2.317, 2.048], [-6.02, 1.158, 2.048], [-8.027, 4.634, 2.048], [-2.007, 1.158, 4.506], [-4.013, 4.634, 4.506], [-8.027, -2.317, 4.506], [-2.007, 8.11, 4.506], [-4.013, -2.317, 4.506], [-6.02, 1.158, 4.506], [-8.027, 4.634, 4.506], [-8.027, -4.634, 5.325], [-2.007, 5.793, 5.325], [-6.02, -1.158, 5.325], [-8.027, 2.317, 5.325], [-2.007, -1.158, 5.325], [-4.013, 2.317, 5.325], [-6.02, 5.793, 5.325], [-3.98, 2.318, 7.762], [-1.983, 5.796, 7.756], [-8.03, 2.335, 7.764], [-1.999, -1.205, 7.785], [-5.943, -1.032, 7.806], [-8.105, -4.602, 7.807], [-6.039, 5.797, 7.878], [-8.007, 0.042, 8.586], [-0.027, -0.011, 8.616], [-6.117, -3.346, 8.591], [-3.966, 6.898, 8.671], [-6.005, 3.368, 8.696], [-2.075, 3.537, 8.698], [-3.859, 0.054, 8.743], [-8.034, 4.821, 10.454], [-7.618, 0.393, 10.963], [-5.954, 2.325, 11.021], [-2.804, 3.905, 11.051], [-3.385, 6.38, 11.018], [-2.951, 0.515, 11.062], [-0.427, -0.147, 11.075], [-6.737, -2.945, 11.054], [-4.239, -3.621, 11.161], [-0.757, 2.558, 12.506], [-4.886, -0.959, 12.541], [-3.937, 2.224, 12.54], [-1.792, 7.972, 12.684], [-5.633, 4.534, 12.728], [-7.607, -1.335, 12.645], [-8.707, 3.832, 12.777], [-4.699, 7.26, 12.933], [-6.782, 1.536, 13.584], [-1.914, -0.267, 13.552], [-5.837, -3.817, 13.622], [-2.664, 4.982, 13.603], [-8.328, -2.928, 14.834], [-4.481, 0.734, 14.84], [-7.181, 4.189, 15.009], [-2.272, 2.184, 14.787], [-3.245, 7.776, 15.075], [-9.07, 2.361, 15.035], [-5.218, 6.004, 15.161], [-8.833, -0.355, 14.853], [-3.765, -1.854, 14.955], [-6.344, -1.219, 15.001], [-4.614, 3.356, 14.991], [-7.736, -5.532, 14.984], [-5.722, -3.675, 16.638], [-1.716, -0.194, 16.599], [-6.708, 1.552, 16.665], [-2.726, 5.034, 16.67], [-1.538, 7.77, 17.046], [-5.636, 4.367, 17.132], [-0.879, 2.689, 16.978], [-4.805, -0.676, 17.005], [-8.738, 3.893, 17.564], [-4.728, 7.371, 17.623], [-7.735, -1.379, 17.552], [-3.709, 2.137, 17.544], [-2.327, 6.509, 19.19], [-6.371, 3.042, 19.214], [-1.287, 1.296, 19.173], [-5.285, -2.174, 19.125], [-8.225, 1.22, 19.208], [-4.218, 4.691, 19.278], [-7.237, -4.032, 19.003], [-3.197, -0.572, 19.076], [-2.635, 9.136, 19.059], [-6.688, 5.67, 19.17], [-1.686, 3.921, 19.174], [-5.626, 0.473, 19.143], [-8.787, 3.849, 20.68], [-4.738, 7.32, 20.767], [-7.757, -1.343, 20.748], [-3.715, 2.136, 20.706], [-2.604, 5.076, 21.356], [-6.655, 1.398, 21.275], [-1.746, -0.361, 21.198], [-5.919, -3.598, 21.198], [-1.729, 7.924, 21.672], [-5.766, 4.467, 21.656], [-0.739, 2.708, 21.624], [-4.73, -0.775, 21.642]]}}, {"contact_face": "(111)", "contact_strains_percent": [2.0, 2.0], "area_angstrom2": 97.6, "formula": "Ge100Ir52Sc34", "electron_barrier_eV": 0.49, "hole_barrier_eV": 0.17, "interface_energy_J_per_m2": 0.27, "depth_of_the_deepest_atom_whose_bonding_differs_from_the_bulks_angstrom": 4.1, "k_mesh": [4, 4, 1], "largest_force_eV_per_angstrom": 0.097, "relaxation_settled": true, "thickest_mixed_layer_angstrom": 0.8, "contact_atoms": 86, "contact_atoms_over_3.6_angstrom_from_the_semiconductors": 60, "structure_from_the_learned_potential": {"lattice_angstrom": [[-2.007, 10.427, 0.0], [-8.027, -6.951, 0.0], [-1.317, 1.496, 38.393]], "species": ["Ir", "Ir", "Ir", "Ir", "Ir", "Ir", "Ir", "Ir", "Ir", "Ir", "Ir", "Ir", "Sc", "Sc", "Sc", "Sc", "Ir", "Ir", "Sc", "Ir", "Ir", "Sc", "Sc", "Sc", "Ge", "Ge", "Ge", "Ge", "Ge", "Ge", "Ge", "Ge", "Sc", "Ge", "Ge", "Ge", "Ge", "Ge", "Ge", "Ge", "Ge", "Ge", "Ge", "Ge", "Ge", "Ge", "Ge", "Ge", "Ge", "Ge", "Ge", "Ge", "Ge", "Ge", "Ge", "Ge", "Ge", "Ge", "Ge", "Ge", "Ge", "Ge", "Ge", "Ge", "Ge", "Ge", "Ge", "Ge", "Ge", "Ge", "Ge", "Ge", "Ge", "Ge", "Ge", "Ge", "Ge", "Ge", "Ge", "Ge", "Ge", "Ge", "Ge", "Ge", "Ge", "Ge", "Ge", "Ge", "Ge", "Ge", "Ge", "Ge", "Ge", "Ge", "Ge", "Ge", "Ge", "Ge", "Ge", "Ge", "Ge", "Ge", "Ge", "Ge", "Ge", "Ge", "Ge", "Ge", "Ge", "Ge", "Ge", "Ge", "Ge", "Ge", "Ge", "Ge", "Ge", "Sc", "Ge", "Ge", "Ge", "Ge", "Ge", "Ge", "Ge", "Ge", "Sc", "Sc", "Sc", "Sc", "Ir", "Ir", "Ir", "Ir", "Sc", "Sc", "Sc", "Sc", "Ir", "Ir", "Ir", "Ir", "Ir", "Ir", "Ir", "Ir", "Ir", "Ir", "Ir", "Ir", "Sc", "Sc", "Sc", "Sc", "Ir", "Ir", "Ir", "Ir", "Sc", "Sc", "Sc", "Sc", "Ir", "Ir", "Ir", "Ir", "Ir", "Ir", "Ir", "Ir", "Ir", "Ir", "Ir", "Ir", "Sc", "Sc", "Sc", "Sc", "Ir", "Ir", "Ir", "Ir", "Sc", "Sc", "Sc", "Sc"], "cartesian_positions_angstrom": [[-1.89, -1.416, -15.19], [-9.429, 1.032, -15.178], [-8.372, -4.138, -15.0], [-5.362, 4.553, -15.028], [-6.846, 0.497, -15.072], [-4.631, 2.027, -14.986], [-4.408, -0.643, -14.984], [-8.602, -1.476, -15.066], [-5.873, -4.914, -14.901], [-2.803, 3.92, -14.989], [-9.784, 3.718, -14.96], [-3.767, -3.213, -14.966], [-3.312, 6.283, -13.812], [-2.232, 1.232, -13.694], [-7.391, 2.913, -13.695], [-6.22, -2.282, -13.672], [-8.307, 0.077, -12.91], [-3.246, -1.617, -12.795], [-2.42, 9.023, -12.813], [-4.289, 3.459, -12.736], [-7.471, -5.19, -12.686], [-6.333, 5.757, -12.654], [-1.151, 4.174, -12.652], [-5.252, 0.696, -12.633], [-4.099, 6.889, -11.313], [-6.587, -3.611, -11.105], [-6.17, 3.304, -11.102], [-7.082, -1.043, -11.11], [-2.85, 2.48, -11.071], [-8.179, 1.686, -11.046], [-2.486, -0.048, -11.029], [-7.915, -6.666, -10.785], [-4.463, -2.044, -10.54], [-3.969, 6.96, -8.801], [-7.917, 0.082, -8.835], [-2.058, 3.412, -8.783], [-3.889, 0.021, -8.699], [-5.968, 3.474, -8.666], [-6.124, -3.523, -8.598], [-7.965, -6.876, -8.398], [-3.986, 4.653, -7.855], [-8.096, -2.26, -7.838], [-1.963, 8.101, -7.829], [-5.948, 1.16, -7.808], [-3.98, -2.346, -7.78], [-7.925, 4.632, -7.733], [-1.982, 1.2, -7.715], [-8.027, -2.317, -5.325], [-2.007, 8.11, -5.325], [-6.02, 1.158, -5.325], [-8.027, 4.634, -5.325], [-2.007, 1.158, -5.325], [-4.013, 4.634, -5.325], [-4.013, -2.317, -5.325], [-6.02, -1.158, -4.506], [-8.027, 2.317, -4.506], [-4.013, 2.317, -4.506], [-6.02, 5.793, -4.506], [-8.027, -4.634, -4.506], [-2.007, 5.793, -4.506], [-2.007, -1.158, -4.506], [-6.02, -1.158, -2.048], [-8.027, 2.317, -2.048], [-4.013, 2.317, -2.048], [-6.02, 5.793, -2.048], [-8.027, -4.634, -2.048], [-2.007, 5.793, -2.048], [-2.007, -1.158, -2.048], [-4.013, 0.0, -1.229], [-6.02, 3.476, -1.229], [-2.007, 3.476, -1.229], [-4.013, 6.951, -1.229], [-6.02, -3.476, -1.229], [-8.027, 0.0, -1.229], [-2.007, 10.427, -1.229], [-4.013, 0.0, 1.229], [-6.02, 3.476, 1.229], [-2.007, 3.476, 1.229], [-4.013, 6.951, 1.229], [-6.02, -3.476, 1.229], [-8.027, 0.0, 1.229], [0.0, 0.0, 1.229], [-2.007, 1.158, 2.048], [-4.013, 4.634, 2.048], [-8.027, -2.317, 2.048], [-2.007, 8.11, 2.048], [-4.013, -2.317, 2.048], [-6.02, 1.158, 2.048], [-8.027, 4.634, 2.048], [-2.007, 1.158, 4.506], [-4.013, 4.634, 4.506], [-8.027, -2.317, 4.506], [-2.007, 8.11, 4.506], [-4.013, -2.317, 4.506], [-6.02, 1.158, 4.506], [-8.027, 4.634, 4.506], [-8.027, -4.634, 5.325], [-2.007, 5.793, 5.325], [-6.02, -1.158, 5.325], [-8.027, 2.317, 5.325], [-2.007, -1.158, 5.325], [-4.013, 2.317, 5.325], [-6.02, 5.793, 5.325], [-3.962, 2.329, 7.779], [-8.039, -4.7, 7.779], [-1.972, 5.819, 7.776], [-1.91, -1.311, 7.781], [-8.017, 2.312, 7.767], [-6.035, 5.78, 7.831], [-5.986, -1.173, 7.87], [-1.94, 3.519, 8.574], [-3.792, -0.027, 8.585], [-6.023, 3.452, 8.614], [-10.034, 3.416, 8.67], [-6.093, -3.536, 8.706], [-3.999, 6.806, 8.772], [-8.028, 0.071, 8.765], [-5.569, 0.739, 10.463], [-1.856, 4.147, 10.92], [-2.904, 0.491, 11.042], [-0.581, -0.325, 11.065], [-4.872, -1.953, 11.133], [-6.152, 3.361, 11.074], [-3.769, 5.768, 11.078], [-8.056, 1.316, 11.15], [-6.643, -3.666, 11.142], [-7.5, -1.049, 12.599], [-4.538, 8.028, 12.616], [-3.721, 2.74, 12.63], [-8.528, 4.352, 12.634], [-5.566, 5.125, 12.675], [-8.555, -3.637, 12.723], [-1.772, 8.488, 12.753], [-4.55, -0.146, 12.809], [-6.619, 1.909, 13.586], [-2.576, 5.588, 13.616], [-1.584, 0.425, 13.661], [-5.484, -3.159, 13.701], [-8.724, 0.192, 14.887], [-2.078, 3.008, 14.925], [-3.592, -1.28, 15.08], [-7.716, -5.011, 14.934], [-7.073, 4.791, 14.924], [-4.616, 3.933, 14.908], [-6.101, -0.481, 14.974], [-5.062, 6.502, 14.946], [-3.064, 8.283, 15.095], [-4.131, 1.28, 15.019], [-8.911, 2.826, 14.958], [-7.959, -2.396, 15.046], [-1.58, 0.328, 16.664], [-5.613, -3.142, 16.71], [-2.59, 5.586, 16.666], [-6.585, 2.103, 16.627], [-7.645, -0.778, 17.059], [-3.634, 2.858, 17.019], [-8.547, 4.405, 17.026], [-4.696, 7.858, 17.116], [-9.576, 1.504, 17.591], [-5.591, 5.002, 17.597], [-8.604, -3.726, 17.597], [-4.598, -0.222, 17.619], [-6.715, -2.096, 19.144], [-2.687, 1.376, 19.028], [-7.701, 3.113, 19.144], [-3.701, 6.587, 19.171], [-9.127, -0.94, 19.201], [-5.087, 2.491, 19.15], [-8.1, -6.198, 19.134], [-4.116, -2.689, 19.293], [-6.919, 0.566, 19.195], [-2.885, 4.033, 19.186], [-5.916, -4.652, 19.185], [-1.889, -1.181, 19.199], [-1.567, 8.445, 20.702], [-5.602, 4.98, 20.749], [-0.594, 3.237, 20.75], [-4.623, -0.238, 20.724], [-5.77, -3.138, 21.335], [-1.61, 0.507, 21.222], [-6.556, 2.163, 21.284], [-2.616, 5.5, 21.297], [-7.615, -0.81, 21.693], [-3.604, 2.659, 21.653], [-8.626, 4.397, 21.662], [-4.6, 7.891, 21.632]]}, "structure_relaxed_in_r2scan": {"lattice_angstrom": [[-2.007, 10.427, 0.0], [-8.027, -6.951, 0.0], [-1.282, 1.553, 38.405]], "species": ["Ir", "Ir", "Ir", "Ir", "Ir", "Ir", "Ir", "Ir", "Ir", "Ir", "Ir", "Ir", "Sc", "Sc", "Sc", "Sc", "Ir", "Ir", "Sc", "Ir", "Ir", "Sc", "Sc", "Sc", "Ge", "Ge", "Ge", "Ge", "Ge", "Ge", "Ge", "Ge", "Sc", "Ge", "Ge", "Ge", "Ge", "Ge", "Ge", "Ge", "Ge", "Ge", "Ge", "Ge", "Ge", "Ge", "Ge", "Ge", "Ge", "Ge", "Ge", "Ge", "Ge", "Ge", "Ge", "Ge", "Ge", "Ge", "Ge", "Ge", "Ge", "Ge", "Ge", "Ge", "Ge", "Ge", "Ge", "Ge", "Ge", "Ge", "Ge", "Ge", "Ge", "Ge", "Ge", "Ge", "Ge", "Ge", "Ge", "Ge", "Ge", "Ge", "Ge", "Ge", "Ge", "Ge", "Ge", "Ge", "Ge", "Ge", "Ge", "Ge", "Ge", "Ge", "Ge", "Ge", "Ge", "Ge", "Ge", "Ge", "Ge", "Ge", "Ge", "Ge", "Ge", "Ge", "Ge", "Ge", "Ge", "Ge", "Ge", "Ge", "Ge", "Ge", "Ge", "Ge", "Ge", "Sc", "Ge", "Ge", "Ge", "Ge", "Ge", "Ge", "Ge", "Ge", "Sc", "Sc", "Sc", "Sc", "Ir", "Ir", "Ir", "Ir", "Sc", "Sc", "Sc", "Sc", "Ir", "Ir", "Ir", "Ir", "Ir", "Ir", "Ir", "Ir", "Ir", "Ir", "Ir", "Ir", "Sc", "Sc", "Sc", "Sc", "Ir", "Ir", "Ir", "Ir", "Sc", "Sc", "Sc", "Sc", "Ir", "Ir", "Ir", "Ir", "Ir", "Ir", "Ir", "Ir", "Ir", "Ir", "Ir", "Ir", "Sc", "Sc", "Sc", "Sc", "Ir", "Ir", "Ir", "Ir", "Sc", "Sc", "Sc", "Sc"], "cartesian_positions_angstrom": [[-1.912, -1.495, -15.207], [-9.435, 0.998, -15.108], [-8.347, -4.189, -14.998], [-5.308, 4.588, -15.065], [-6.87, 0.366, -15.204], [-4.756, 2.016, -15.002], [-4.369, -0.609, -15.043], [-8.697, -1.533, -14.953], [-5.879, -5.014, -14.99], [-2.802, 3.807, -14.981], [-9.833, 3.661, -14.923], [-3.841, -3.226, -14.902], [-3.335, 6.206, -13.766], [-2.271, 1.232, -13.636], [-7.386, 2.867, -13.681], [-6.168, -2.267, -13.645], [-8.168, 0.095, -12.934], [-3.255, -1.544, -12.803], [-2.434, 8.98, -12.77], [-4.411, 3.41, -12.764], [-7.377, -5.208, -12.707], [-6.358, 5.708, -12.641], [-1.043, 4.094, -12.61], [-5.3, 0.673, -12.629], [-4.158, 6.902, -11.312], [-6.575, -3.627, -11.088], [-6.182, 3.3, -11.074], [-7.075, -1.06, -11.071], [-2.8, 2.583, -11.118], [-8.17, 1.644, -11.015], [-2.574, 0.028, -10.99], [-7.945, -6.628, -10.812], [-4.434, -2.062, -10.535], [-3.989, 6.97, -8.802], [-7.934, 0.067, -8.822], [-2.104, 3.396, -8.76], [-3.904, 0.017, -8.676], [-5.987, 3.476, -8.64], [-6.138, -3.513, -8.58], [-7.97, -6.886, -8.425], [-4.008, 4.662, -7.839], [-8.127, -2.274, -7.837], [-1.975, 8.096, -7.829], [-5.967, 1.159, -7.803], [-4.003, -2.35, -7.777], [-7.946, 4.631, -7.734], [-1.981, 1.18, -7.714], [-8.027, -2.317, -5.325], [-2.007, 8.11, -5.325], [-6.02, 1.158, -5.325], [-8.027, 4.634, -5.325], [-2.007, 1.158, -5.325], [-4.013, 4.634, -5.325], [-4.013, -2.317, -5.325], [-6.02, -1.158, -4.506], [-8.027, 2.317, -4.506], [-4.013, 2.317, -4.506], [-6.02, 5.793, -4.506], [-8.027, -4.634, -4.506], [-2.007, 5.793, -4.506], [-2.007, -1.158, -4.506], [-6.02, -1.158, -2.048], [-8.027, 2.317, -2.048], [-4.013, 2.317, -2.048], [-6.02, 5.793, -2.048], [-8.027, -4.634, -2.048], [-2.007, 5.793, -2.048], [-2.007, -1.158, -2.048], [-4.013, 0.0, -1.229], [-6.02, 3.476, -1.229], [-2.007, 3.476, -1.229], [-4.013, 6.951, -1.229], [-6.02, -3.476, -1.229], [-8.027, 0.0, -1.229], [-2.007, 10.427, -1.229], [-4.013, 0.0, 1.229], [-6.02, 3.476, 1.229], [-2.007, 3.476, 1.229], [-4.013, 6.951, 1.229], [-6.02, -3.476, 1.229], [-8.027, 0.0, 1.229], [0.0, 0.0, 1.229], [-2.007, 1.158, 2.048], [-4.013, 4.634, 2.048], [-8.027, -2.317, 2.048], [-2.007, 8.11, 2.048], [-4.013, -2.317, 2.048], [-6.02, 1.158, 2.048], [-8.027, 4.634, 2.048], [-2.007, 1.158, 4.506], [-4.013, 4.634, 4.506], [-8.027, -2.317, 4.506], [-2.007, 8.11, 4.506], [-4.013, -2.317, 4.506], [-6.02, 1.158, 4.506], [-8.027, 4.634, 4.506], [-8.027, -4.634, 5.325], [-2.007, 5.793, 5.325], [-6.02, -1.158, 5.325], [-8.027, 2.317, 5.325], [-2.007, -1.158, 5.325], [-4.013, 2.317, 5.325], [-6.02, 5.793, 5.325], [-3.949, 2.299, 7.777], [-8.023, -4.686, 7.771], [-1.975, 5.813, 7.773], [-1.882, -1.322, 7.789], [-7.998, 2.329, 7.76], [-6.027, 5.789, 7.82], [-5.982, -1.156, 7.858], [-1.932, 3.507, 8.542], [-3.786, -0.078, 8.594], [-5.989, 3.454, 8.586], [-10.008, 3.43, 8.67], [-6.076, -3.515, 8.695], [-3.993, 6.783, 8.78], [-8.024, 0.089, 8.736], [-5.57, 0.727, 10.458], [-1.929, 4.037, 10.908], [-2.894, 0.559, 11.031], [-0.608, -0.37, 11.052], [-4.864, -1.897, 11.169], [-6.132, 3.356, 11.051], [-3.767, 5.757, 11.105], [-8.057, 1.25, 11.136], [-6.619, -3.693, 11.134], [-7.482, -1.077, 12.599], [-4.524, 8.014, 12.631], [-3.744, 2.717, 12.674], [-8.528, 4.32, 12.611], [-5.516, 4.984, 12.748], [-8.524, -3.59, 12.7], [-1.714, 8.574, 12.775], [-4.464, -0.134, 12.878], [-6.625, 1.885, 13.561], [-2.552, 5.578, 13.592], [-1.578, 0.435, 13.664], [-5.468, -3.226, 13.659], [-8.69, 0.205, 14.865], [-2.079, 2.887, 14.901], [-3.595, -1.286, 15.145], [-7.639, -4.974, 14.897], [-7.058, 4.689, 14.926], [-4.571, 3.941, 15.037], [-6.105, -0.629, 14.933], [-5.092, 6.509, 14.961], [-3.062, 8.215, 15.051], [-4.253, 1.29, 15.088], [-8.974, 2.848, 15.014], [-8.08, -2.398, 15.079], [-1.585, 0.371, 16.689], [-5.604, -3.111, 16.686], [-2.566, 5.598, 16.67], [-6.604, 2.115, 16.627], [-7.619, -0.735, 17.054], [-3.432, 2.829, 17.069], [-8.568, 4.498, 17.051], [-4.578, 7.861, 17.129], [-9.604, 1.521, 17.589], [-5.592, 5.001, 17.586], [-8.59, -3.691, 17.587], [-4.626, -0.193, 17.629], [-6.646, -1.958, 19.165], [-2.675, 1.442, 19.15], [-7.658, 3.238, 19.157], [-3.646, 6.67, 19.242], [-9.129, -1.024, 19.176], [-5.103, 2.419, 19.074], [-8.109, -6.278, 19.132], [-4.123, -2.778, 19.217], [-7.098, 0.668, 19.191], [-3.047, 4.105, 19.241], [-6.071, -4.551, 19.208], [-2.042, -1.112, 19.213], [-1.597, 8.494, 20.738], [-5.594, 5.019, 20.776], [-0.594, 3.285, 20.77], [-4.638, -0.192, 20.746], [-5.683, -3.028, 21.328], [-1.527, 0.497, 21.268], [-6.498, 2.245, 21.238], [-2.508, 5.556, 21.333], [-7.611, -0.755, 21.7], [-3.597, 2.683, 21.688], [-8.626, 4.448, 21.664], [-4.617, 7.907, 21.666]]}}], "notes_on_the_results": {"notes": ["the chemical potentials given are in the middle of the range that the two crystals allow; the search could add or remove atoms at those, as if from a reservoir, and the interface energy includes what that gained; had the two crystals been their only source, with pure elements left over, the same cells would give about 1.1 J/m², or less if those elements reacted in turn", "at hole barriers under 0.02 eV the Fermi level is inside r²SCAN's own valence band, whose holes may hold the barrier up", "in 1 of its 2 cells the two crystals have mixed, so the interface isn't abrupt: the barrier there is that of the mixed layer found, and not of the contact's own crystal and face, and the interface energy includes the heat of that reaction, as far as this thin cell and short search let it go"]}, "run_times": ["structure search with the learned potential PET-MAD, 2 runs (186 atoms): 1,221 to 1,379 s each on 16 vCPUs (AMD EPYC).", "r²SCAN relaxation in our DFT code, 2 runs (186 atoms): 340 to 885 s each on 60 vCPUs (AMD EPYC).", "r²SCAN single point in our DFT code (186 atoms): 657 s on 60 vCPUs (AMD EPYC).", "r²SCAN single point in our DFT code (186 atoms): 278 s on 60 vCPUs (AMD EPYC)."]}